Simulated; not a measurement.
{"formula": "KTh2V3O12", "space_group": "C2/c", "property": "electronic permittivity and Born charges", "method": {"name": "HSE06 perturbation theory, with the ions held, on the structure from r²SCAN", "program": "dft", "known_error": "In our tests of HSE06 on 19 crystals without moments, the electronic permittivity was typically 2% from the measured one, and at worst 35% too low."}, "notes": ["The indices and the reflectance, at normal incidence, hold well below the gap and above the vibrations, and the polarisability is by Clausius and Mossotti's relation. A single permittivity is a mean over directions, and the single index and the reflectance follow from the mean electronic permittivity. The principal indices are listed lowest first, and the birefringence is their spread.", "Tensors have x along a and y in the plane of a and b, and a Born tensor is that of the atom at its site's listed position, with a row for each direction of the field. An element's sites are numbered in the structure's order.", "The structure's stability wasn't tested in HSE06.", "The values leave out spin–orbit coupling.", "The remaining notes are on the crystal's structure and ground state.", "In a chromate or an alkali metal's vanadate, the gap in r²SCAN can be too wide, as four were by 15 to 23% in our tests."], "structure": {"cell": {"a": 18.538, "b": 7.121, "c": 8.12, "beta": 101.02}, "sites": [["K", "4e", 0, 0.118, 0.25], ["Th", "8f", 0.1537, 0.4074, 0.0356], ["V", "4e", 0, 0.6096, 0.25], ["V", "8f", 0.1894, 0.0821, 0.6843], ["O", "8f", 0.0313, 0.2636, 0.9253], ["O", "8f", 0.076, 0.4725, 0.2454], ["O", "8f", 0.1391, 0.1168, 0.1662], ["O", "8f", 0.1497, 0.2621, 0.5628], ["O", "8f", 0.2039, 0.1498, 0.8906], ["O", "8f", 0.2195, 0.4624, 0.324]], "relaxed_in": "r²SCAN", "starting_structure": "a calculated one from the Materials Project"}, "values": {"electronic_permittivity": 3.78, "refractive_index": 1.94, "principal_refractive_indices": [1.87, 1.969, 1.993], "birefringence": 0.123, "reflectance_below_the_gap": 0.103, "electronic_polarisability_Å3_per_formula_unit": 30.2, "electronic_permittivity_tensor": [[3.74, 0, 0.24], [0, 3.88, 0], [0.24, 0, 3.73]], "born_charges_e": [{"site": "K", "mean": 1.32, "tensor": [[1.42, 0, -0.02], [0, 1.35, 0], [-0.06, 0, 1.19]]}, {"site": "Th", "mean": 6.21, "tensor": [[5.75, -0.06, -0.01], [-0.26, 6.79, -0.23], [0.17, 0.93, 6.09]]}, {"site": "V1", "mean": 3.78, "tensor": [[5.14, 0, 1.49], [0, 2.69, 0], [0.66, 0, 3.51]]}, {"site": "V2", "mean": 4.07, "tensor": [[3.4, -0.08, 0.28], [0.01, 4.74, -0.05], [0.54, 0.63, 4.07]]}, {"site": "O1", "mean": -1.87, "tensor": [[-1.83, 0.2, -1.14], [0.1, -1.28, 0.74], [-0.9, 0.65, -2.49]]}, {"site": "O2", "mean": -2.25, "tensor": [[-3.63, 1.27, 0.3], [0.92, -1.46, -0.22], [0.11, -0.26, -1.67]]}, {"site": "O3", "mean": -2.23, "tensor": [[-1.4, 1.01, -0.09], [1.0, -4.1, 0.95], [-0.17, 1.18, -1.2]]}, {"site": "O4", "mean": -2.17, "tensor": [[-1.03, 0.79, -0.35], [0.68, -3.96, 1.31], [-0.29, 1.4, -1.52]]}, {"site": "O5", "mean": -2.16, "tensor": [[-1.35, 0.41, 0.18], [0.41, -1.62, -0.95], [0.07, -1.11, -3.5]]}, {"site": "O6", "mean": -2.14, "tensor": [[-3.18, 0.6, 0.09], [0.75, -1.13, -0.36], [0.18, -0.43, -2.12]]}]}, "ground_state": {"method": "r²SCAN", "program": "dft", "energy_above_hull_meV_per_atom": 0, "magnetic_order": "none"}, "run_times": {"this_property": ["HSE06 single point (36 atoms, 6 k-points): 13 s on 16 vCPUs (AMD EPYC).", "HSE06 DFPT permittivity and Born charges with their ground state (36 atoms, 6 k-points, further k-points of its own for the field's response): 4.7 min on 16 vCPUs (Intel Xeon).", "Together these used 78 vCPU-minutes."]}}